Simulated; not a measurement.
{"formula": "BeSiAs2", "space_group": "I-42d", "property": "vacancy", "of": {"defect": "As vacancy", "charge": 0}, "method": {"name": "r²SCAN supercell, relaxed in a fixed cell", "program": "dft", "known_error": "In 25 pure metals the vacancy's energy was 0.3 eV from the measured one on average and up to 1.1 eV off, and five vacancies other than O's in compounds with a gap were 0.2 to 1.1 eV too low; no alloy or metallic compound was checked, and of magnetic compounds only two oxides, whose O vacancies were 0.3 and 0.9 eV too high."}, "notes": ["It is in a supercell of 64 atoms that repeats every 10.7 Å.", "In the compound the chemical potential of As is at most its element's, and wherever it is lower, the vacancy costs less by as much.", "Only the neutral defect was calculated, though in a crystal with a gap a charged one may cost less.", "The remaining notes are on the crystal's structure and ground state.", "The gap in r²SCAN is typically 20 to 30% too narrow, by our tests."], "values": {"formation_energy_with_its_atom_put_in_its_element_eV": 3.49, "the_same_with_no_atom_moved_eV": 3.96, "element_as": "black As (space group Cmce, not its usual form)", "change_of_net_moment_muB": 1.0}, "structure": {"cell": {"a": 5.334, "c": 10.646}, "sites": [["Be", "4a", 0, 0, 0], ["Si", "4b", 0, 0, 0.5], ["As", "8d", 0.2331, 0.25, 0.125]], "relaxed_in": "r²SCAN", "starting_structure": "a calculated one from the Materials Project"}, "ground_state": {"method": "r²SCAN", "program": "dft", "energy_above_hull_meV_per_atom": 0, "magnetic_order": "none"}, "notes_on_the_results": {"notes": ["Relaxing moves the nearest atoms: 2 Be by 0.32 Å outwards; 2 Si by 0.27 Å inwards. The only distance that shortens by 0.4 Å or more, to under 3.6 Å, is Si–Si, from 3.77 to 3.31 Å.", "The crystal's gap in r²SCAN is 1.32 eV, and the vacancy leaves 1.0 electrons in it, about 0.4 eV above the valence band. Its empty levels lie down to about 0.3 eV under the conduction band.", "A learned potential (PET-OMat) gave DFT its first guess, and found no other low minimum by pushing the atoms around this vacancy. From the undistorted crystal, DFT reached the same energy."]}, "run_times": {"this_property": ["The learned potential PET-OMat, relaxations of a supercell with a vacancy (63 atoms, 1 defect position): 27 s on 16 vCPUs (AMD EPYC).", "r²SCAN relaxation in a fixed cell, 5 runs (9 k-points): from 32 s (64 atoms, 4 steps) to 72 s (63 atoms, spin-polarised, 4 steps) on 16 vCPUs (Intel Xeon), summing to 4.1 min.", "r²SCAN single point, 6 runs (63 atoms, spin-polarised): from 35 s to 94 s (both of those: 9 k-points) on 16 vCPUs (Intel Xeon), summing to 5.4 min.", "r²SCAN single point, 2 runs (8 atoms): 4 s (128 k-points) and 5 s (72 k-points) on 4 vCPUs (Intel Xeon 6975P-C).", "Together these used 2.7 vCPU-hours.", "Its runs, timed or not, include those on the perfect crystal, but not any shared ones behind its element's energy."]}}